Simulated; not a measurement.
{"formula": "Cd3(BO3)2", "space_group": "Pnnm", "property": "infrared spectrum", "method": {"name": "r²SCAN, from the harmonic vibrations at Γ and the Born charges", "program": "dft", "known_error": "In our tests of r²SCAN on 200 measured infrared and Raman lines of 41 crystals, half of the frequencies were within 1.6% and nine in ten within 7%, soft ones worst, but no intensity was compared with a measurement."}, "notes": ["By symmetry, the optical modes are 8Ag + 8B1g + 7B2g + 7B3g, seen in Raman spectra alone; 6B1u + 10B2u + 10B3u, seen in infrared spectra alone; and 7Au, seen in neither.", "Only a few kinds of bond are examined in naming a mode's motion, so it may also stretch others.", "The lines are at their harmonic, transverse frequencies. Stability away from Γ wasn't calculated. Intensities are areas, averaged over directions and for a mole of the formula as it's written. A relative one has the largest as 100, and is null where symmetry forbids the line. Brackets give the direction of the field that is absorbed. Only the main shares of the kinetic energy are given.", "The remaining notes are on the crystal's structure and ground state.", "The gap of an oxide of Zn, Cd, In or tetravalent Sn in r²SCAN is often half the real one."], "caution": "Some of these results are doubtful; see the notes after them.", "values": {"infrared_active_lines": 26, "strongest_line_cm-1": 1230, "its_intensity_km_per_mol": 2771, "total_intensity_km_per_mol": 7761, "highest_polar_longitudinal_frequency_cm-1": 1353, "lines": [{"frequency_cm-1": 65, "symmetry": "Au", "relative_intensity": null, "raman_active": false, "kinetic_energy": "Cd 96%"}, {"frequency_cm-1": 77, "symmetry": "B3u (∥ a)", "relative_intensity": 0, "raman_active": false, "kinetic_energy": "Cd 69%, O 26%"}, {"frequency_cm-1": 79, "symmetry": "B3g", "relative_intensity": null, "raman_active": true, "kinetic_energy": "Cd 95%"}, {"frequency_cm-1": 82, "symmetry": "B2g", "relative_intensity": null, "raman_active": true, "kinetic_energy": "Cd 88%"}, {"frequency_cm-1": 86, "symmetry": "B1u (∥ c)", "relative_intensity": 1, "raman_active": false, "kinetic_energy": "Cd 88%"}, {"frequency_cm-1": 89, "symmetry": "B2u (∥ b)", "relative_intensity": 0, "raman_active": false, "kinetic_energy": "Cd 72%, O 23%"}, {"frequency_cm-1": 100, "symmetry": "B2g", "relative_intensity": null, "raman_active": true, "kinetic_energy": "Cd 84%"}, {"frequency_cm-1": 109, "symmetry": "B3u (∥ a)", "relative_intensity": 0, "raman_active": false, "kinetic_energy": "Cd 92%"}, {"frequency_cm-1": 111, "symmetry": "B2u (∥ b)", "relative_intensity": 0, "raman_active": false, "kinetic_energy": "Cd 99%"}, {"frequency_cm-1": 117, "symmetry": "Au", "relative_intensity": null, "raman_active": false, "kinetic_energy": "Cd 95%"}, {"frequency_cm-1": 124, "symmetry": "B3g", "relative_intensity": null, "raman_active": true, "kinetic_energy": "Cd 88%"}, {"frequency_cm-1": 141, "symmetry": "Ag", "relative_intensity": null, "raman_active": true, "kinetic_energy": "Cd 94%"}, {"frequency_cm-1": 154, "symmetry": "B2u (∥ b)", "relative_intensity": 2, "raman_active": false, "kinetic_energy": "Cd 90%"}, {"frequency_cm-1": 158, "symmetry": "B2g", "relative_intensity": null, "raman_active": true, "kinetic_energy": "O 68%, Cd 20%", "motion": "shifts BO₃ groups"}, {"frequency_cm-1": 171, "symmetry": "B3u (∥ a)", "relative_intensity": 0, "raman_active": false, "kinetic_energy": "Cd 81%"}, {"frequency_cm-1": 181, "symmetry": "B1g", "relative_intensity": null, "raman_active": true, "kinetic_energy": "Cd 94%"}, {"frequency_cm-1": 210, "symmetry": "Ag", "relative_intensity": null, "raman_active": true, "kinetic_energy": "O 87%", "motion": "shifts BO₃ groups"}, {"frequency_cm-1": 216, "symmetry": "B3g", "relative_intensity": null, "raman_active": true, "kinetic_energy": "O 85%", "motion": "turns BO₃ groups"}, {"frequency_cm-1": 222, "symmetry": "B1u (∥ c)", "relative_intensity": 19, "raman_active": false, "kinetic_energy": "O 57%, Cd 33%", "motion": "shifts BO₃ groups"}, {"frequency_cm-1": 228, "symmetry": "B1g", "relative_intensity": null, "raman_active": true, "kinetic_energy": "O 90%", "motion": "shifts BO₃ groups"}, {"frequency_cm-1": 236, "symmetry": "Au", "relative_intensity": null, "raman_active": false, "kinetic_energy": "O 97%", "motion": "turns BO₃ groups"}, {"frequency_cm-1": 237, "symmetry": "B2g", "relative_intensity": null, "raman_active": true, "kinetic_energy": "O 98%", "motion": "turns BO₃ groups"}, {"frequency_cm-1": 239, "symmetry": "B3g", "relative_intensity": null, "raman_active": true, "kinetic_energy": "O 95%", "motion": "turns BO₃ groups"}, {"frequency_cm-1": 251, "symmetry": "B1u (∥ c)", "relative_intensity": 0, "raman_active": false, "kinetic_energy": "O 95%", "motion": "turns BO₃ groups"}, {"frequency_cm-1": 252, "symmetry": "B2u (∥ b)", "relative_intensity": 19, "raman_active": false, "kinetic_energy": "O 50%, Cd 37%", "motion": "shifts BO₃ groups"}, {"frequency_cm-1": 252, "symmetry": "B3u (∥ a)", "relative_intensity": 3, "raman_active": false, "kinetic_energy": "O 48%, Cd 41%", "motion": "shifts BO₃ groups"}, {"frequency_cm-1": 259, "symmetry": "B3u (∥ a)", "relative_intensity": 21, "raman_active": false, "kinetic_energy": "O 54%, Cd 37%", "motion": "shifts BO₃ groups"}, {"frequency_cm-1": 270, "symmetry": "Ag", "relative_intensity": null, "raman_active": true, "kinetic_energy": "O 93%", "motion": "turns BO₃ groups"}, {"frequency_cm-1": 277, "symmetry": "B2u (∥ b)", "relative_intensity": 1, "raman_active": false, "kinetic_energy": "O 66%, Cd 23%", "motion": "shifts BO₃ groups"}, {"frequency_cm-1": 281, "symmetry": "Au", "relative_intensity": null, "raman_active": false, "kinetic_energy": "O 76%, B 23%", "motion": "shifts BO₃ groups"}, {"frequency_cm-1": 296, "symmetry": "B1g", "relative_intensity": null, "raman_active": true, "kinetic_energy": "O 89%", "motion": "turns BO₃ groups"}, {"frequency_cm-1": 311, "symmetry": "B3g", "relative_intensity": null, "raman_active": true, "kinetic_energy": "O 86%", "motion": "turns BO₃ groups"}, {"frequency_cm-1": 335, "symmetry": "B2g", "relative_intensity": null, "raman_active": true, "kinetic_energy": "O 91%", "motion": "turns BO₃ groups"}, {"frequency_cm-1": 336, "symmetry": "Ag", "relative_intensity": null, "raman_active": true, "kinetic_energy": "O 75%, B 22%", "motion": "shifts BO₃ groups"}, {"frequency_cm-1": 348, "symmetry": "B2u (∥ b)", "relative_intensity": 0, "raman_active": false, "kinetic_energy": "O 96%", "motion": "turns BO₃ groups"}, {"frequency_cm-1": 354, "symmetry": "B3u (∥ a)", "relative_intensity": 0, "raman_active": false, "kinetic_energy": "O 95%", "motion": "turns BO₃ groups"}, {"frequency_cm-1": 360, "symmetry": "Au", "relative_intensity": null, "raman_active": false, "kinetic_energy": "O 94%", "motion": "turns BO₃ groups"}, {"frequency_cm-1": 362, "symmetry": "B1g", "relative_intensity": null, "raman_active": true, "kinetic_energy": "O 75%, B 25%", "motion": "shifts BO₃ groups"}, {"frequency_cm-1": 420, "symmetry": "B1u (∥ c)", "relative_intensity": 0, "raman_active": false, "kinetic_energy": "O 99%", "motion": "turns BO₃ groups"}, {"frequency_cm-1": 546, "symmetry": "B3g", "relative_intensity": null, "raman_active": true, "kinetic_energy": "O 94%", "motion": "bends BO₃ groups"}, {"frequency_cm-1": 559, "symmetry": "Au", "relative_intensity": null, "raman_active": false, "kinetic_energy": "O 95%", "motion": "bends BO₃ groups"}, {"frequency_cm-1": 562, "symmetry": "B2g", "relative_intensity": null, "raman_active": true, "kinetic_energy": "O 92%", "motion": "bends BO₃ groups"}, {"frequency_cm-1": 571, "symmetry": "B1u (∥ c)", "relative_intensity": 0, "raman_active": false, "kinetic_energy": "O 93%", "motion": "bends BO₃ groups"}, {"frequency_cm-1": 608, "symmetry": "B3u (∥ a)", "relative_intensity": 0, "raman_active": false, "kinetic_energy": "O 85%, B 15%", "motion": "bends BO₃ groups"}, {"frequency_cm-1": 610, "symmetry": "B2u (∥ b)", "relative_intensity": 2, "raman_active": false, "kinetic_energy": "O 84%, B 15%", "motion": "bends BO₃ groups"}, {"frequency_cm-1": 629, "symmetry": "Ag", "relative_intensity": null, "raman_active": true, "kinetic_energy": "O 90%", "motion": "bends BO₃ groups"}, {"frequency_cm-1": 633, "symmetry": "B1g", "relative_intensity": null, "raman_active": true, "kinetic_energy": "O 90%", "motion": "bends BO₃ groups"}, {"frequency_cm-1": 696, "symmetry": "B2u (∥ b)", "relative_intensity": 16, "raman_active": false, "kinetic_energy": "B 72%, O 28%", "motion": "bends BO₃ groups"}, {"frequency_cm-1": 697, "symmetry": "B3u (∥ a)", "relative_intensity": 2, "raman_active": false, "kinetic_energy": "B 73%, O 27%", "motion": "bends BO₃ groups"}, {"frequency_cm-1": 757, "symmetry": "Ag", "relative_intensity": null, "raman_active": true, "kinetic_energy": "B 74%, O 26%", "motion": "bends BO₃ groups"}, {"frequency_cm-1": 757, "symmetry": "B1g", "relative_intensity": null, "raman_active": true, "kinetic_energy": "B 73%, O 27%", "motion": "bends BO₃ groups"}, {"frequency_cm-1": 894, "symmetry": "B2u (∥ b)", "relative_intensity": 0, "raman_active": false, "kinetic_energy": "O 100%", "motion": "stretches B–O symmetrically"}, {"frequency_cm-1": 896, "symmetry": "B3u (∥ a)", "relative_intensity": 0, "raman_active": false, "kinetic_energy": "O 100%", "motion": "stretches B–O symmetrically"}, {"frequency_cm-1": 908, "symmetry": "Ag", "relative_intensity": null, "raman_active": true, "kinetic_energy": "O 100%", "motion": "stretches B–O symmetrically"}, {"frequency_cm-1": 909, "symmetry": "B1g", "relative_intensity": null, "raman_active": true, "kinetic_energy": "O 99%", "motion": "stretches B–O symmetrically"}, {"frequency_cm-1": 1136, "symmetry": "B2g", "relative_intensity": null, "raman_active": true, "kinetic_energy": "B 74%, O 26%", "motion": "stretches B–O antisymmetrically"}, {"frequency_cm-1": 1149, "symmetry": "B1u (∥ c)", "relative_intensity": 80, "raman_active": false, "kinetic_energy": "B 75%, O 25%", "motion": "stretches B–O antisymmetrically"}, {"frequency_cm-1": 1152, "symmetry": "B3g", "relative_intensity": null, "raman_active": true, "kinetic_energy": "B 73%, O 27%", "motion": "stretches B–O antisymmetrically"}, {"frequency_cm-1": 1224, "symmetry": "Ag", "relative_intensity": null, "raman_active": true, "kinetic_energy": "B 75%, O 25%", "motion": "stretches B–O antisymmetrically"}, {"frequency_cm-1": 1230, "symmetry": "B3u (∥ a)", "relative_intensity": 100, "raman_active": false, "kinetic_energy": "B 77%, O 23%", "motion": "stretches B–O antisymmetrically"}, {"frequency_cm-1": 1239, "symmetry": "B1g", "relative_intensity": null, "raman_active": true, "kinetic_energy": "B 75%, O 25%", "motion": "stretches B–O antisymmetrically"}, {"frequency_cm-1": 1250, "symmetry": "B2u (∥ b)", "relative_intensity": 9, "raman_active": false, "kinetic_energy": "B 77%, O 23%", "motion": "stretches B–O antisymmetrically"}, {"frequency_cm-1": 1252, "symmetry": "Au", "relative_intensity": null, "raman_active": false, "kinetic_energy": "B 71%, O 29%", "motion": "stretches B–O antisymmetrically"}]}, "structure": {"cell": {"a": 4.789, "b": 5.994, "c": 9.033}, "sites": [["Cd", "2a", 0, 0, 0], ["Cd", "4f", 0, 0.5, 0.1886], ["B", "4g", 0.4655, 0.2594, 0], ["O", "4g", 0.2576, 0.6803, 0], ["O", "8h", 0.1793, 0.7179, 0.3692]], "relaxed_in": "r²SCAN", "starting_structure": "a measured one from the Crystallography Open Database"}, "ground_state": {"method": "r²SCAN", "program": "dft", "energy_above_hull_meV_per_atom": 0, "magnetic_order": "none"}, "notes_on_the_results": {"notes": ["The second strongest line, at 1149 cm⁻¹, is 80% as strong as the strongest, so a small error could make them change places.", "The Born charges, as means over directions and each element's atoms, are 2.43 for Cd, 2.11 for B and −1.92 for O. A line's dipole needn't follow from the mean Born charges, since their principal values run from 1.77 to 2.76 for Cd, from 0.74 to 3.12 for B and from −2.85 to −1.34 for O."]}, "run_times": {"this_property": ["r²SCAN DFPT Γ-point phonons, permittivity and Born charges with their ground state (22 atoms, 72 k-points, further k-points of its own for the field's response): 86 s on 16 vCPUs (AMD EPYC)."]}}